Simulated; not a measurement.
{"formula": "ScCu3Zn2", "space_group": "P6_3/mmc", "property": "relaxed structure and formation energy", "method": {"name": "r²SCAN", "program": "dft", "known_error": "On alloys and other crystals with few anions or none in our tests, it missed measured formation enthalpies by 0.05 eV per atom and volumes by 1.5% on average. Its competing phases and elements may have used any of our builds. Put on one zero, their energies agreed within 0.13 meV per atom in nine of ten, but about one magnetic run in fifty ended in another state."}, "notes": ["A learned potential took the relaxation's first steps, and DFT finished it. No distortion of lower symmetry was looked for, except any that an order of spins or orbitals brings, so the crystal may be unstable against one.", "The hull is built from a list of measured and predicted phases of these elements, in the same method. Most of those were relaxed by a learned potential and then loosely by DFT, which in a few left the potential's cell as it was.", "In our tests the cohesive energies of 22 transition metals missed by 0.4 eV per atom on average, and a compound carries its elements' errors in proportion.", "The states at the Fermi level are averaged over about 0.1 eV.", "A label such as Cu1 counts that element's sites, in the structure's order.", "The formation energy is relative to hcp Sc (ferromagnetic in r²SCAN, unlike the real metal; the moments lower that metal by about 40 meV per Sc atom), fcc Cu and hcp Zn.", "Our list of phases has no other structure of this formula, so none was compared."], "values": {"formation_energy_eV_per_atom": -0.206, "energy_above_hull_meV_per_atom": 52, "cohesive_energy_eV_per_atom": 3.31, "band_gap_eV": 0.0, "states_at_fermi_level_per_eV_per_atom": 0.5, "unenhanced_sommerfeld_coefficient_mJ_per_K2_per_mol_of_atoms": 1.18, "density_g_per_cm3": 7.14, "volume_Å3_per_atom": 14.21, "magnetic_order": "none", "dimensions_of_bonding": 3, "is_polar": false, "nearest_neighbours_Å": {"Cu–Zn": 2.46, "Sc–Cu": 2.74}, "neighbours": {"Sc": "8 Cu (6 at 2.74 and 2 at 2.87 Å) and 6 Zn at 3.06 Å", "Cu1": "6 Zn at 2.58 Å, 6 Cu at 2.85 Å and 2 Sc at 2.87 Å", "Cu2": "4 Zn (3 at 2.46 and 1 at 2.50 Å), 4 Cu (1 at 2.65 and 3 at 2.85 Å) and 3 Sc at 2.74 Å", "Zn": "7 Cu (3 at 2.46, 1 at 2.50 and 3 at 2.58 Å), 3 Sc at 3.06 Å and 3 Zn at 3.06 Å"}, "lowest_mixture_of_other_formulas": [{"formula": "Sc2Cu7Zn3", "space_group": "Cm", "share_of_atoms": 0.72, "formation_energy_eV_per_atom": -0.251, "structure_is_from": "our own calculations"}, {"formula": "Sc6Cu7Zn16", "space_group": "Fm-3m", "share_of_atoms": 0.193, "formation_energy_eV_per_atom": -0.318, "structure_is_by_analogy": true}, {"formula": "ScCu5Zn7", "space_group": "Imm2", "share_of_atoms": 0.087, "formation_energy_eV_per_atom": -0.186, "structure_is_from": "Alexandria"}], "energy_above_that_mixture_meV_per_atom": 52}, "structure": {"cell": {"a": 4.144, "c": 11.467}, "sites": [["Sc", "2b", 0, 0, 0.25], ["Cu", "2a", 0, 0, 0], ["Cu", "4f", "1/3", "2/3", 0.1343], ["Zn", "4f", "1/3", "2/3", 0.5834]], "relaxed_in": "r²SCAN", "before_relaxation": {"source": "a calculated one from the Alexandria database", "space_group": "P6_3/mmc", "cell": {"a": 4.22, "c": 11.451}, "sites": [["Sc", "2b", 0, 0, 0.25], ["Cu", "2a", 0, 0, 0], ["Cu", "4f", "1/3", "2/3", 0.1351], ["Zn", "4f", "1/3", "2/3", 0.5866]]}}, "notes_on_the_results": {"notes": ["No lower state came from starting with parallel or opposed spins."]}, "run_times": {"relaxation_and_ground_state": ["The learned potential PET-MAD, first guess at the structure, which DFT may not use (12 atoms): 15 s on 4 vCPUs (AMD EPYC).", "r²SCAN single point, 9 runs (12 atoms): from 11 s (243 k-points, light settings) to 29 s (243 k-points, spin-polarised, light settings) on 4 vCPUs (Intel Xeon), summing to 2.6 min.", "r²SCAN single point, 3 runs (24 atoms, spin-polarised, light settings): from 17 s (150 k-points) to 29 s (162 k-points) on 16 vCPUs, summing to 74 s.", "r²SCAN relaxation (12 atoms, 324 k-points, 6 steps): 8 s on 16 vCPUs (AMD EPYC).", "r²SCAN single point with band energies (12 atoms, 400 k-points, bands at 128 k-points): 10 s on 16 vCPUs (AMD EPYC).", "Together these used 36 vCPU-minutes."]}}